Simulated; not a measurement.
{"formula": "Na5CaBr7", "space_group": "Cmcm", "property": "band gap", "method": {"name": "HSE06, without phonons or spin–orbit coupling, but for the values that name the coupling", "program": "dft"}, "notes": ["The change that spin–orbit coupling makes to the gap is from HSE06 made self-consistent with it."], "structure": {"cell": {"a": 4.071, "b": 13.739, "c": 24.645}, "sites": [["Na", "4a", 0, 0, 0], ["Na", "8f", 0, 0.2776, 0.0709], ["Na", "8f", 0, 0.4573, 0.645], ["Ca", "4c", 0, 0.7917, 0.25], ["Br", "4c", 0, 0.4426, 0.25], ["Br", "8f", 0, 0.0909, 0.6105], ["Br", "8f", 0, 0.1913, 0.1787], ["Br", "8f", 0, 0.3635, 0.5375]], "relaxed_in": "r²SCAN+rVV10", "starting_structure": "a calculated one from the Alexandria database"}, "values": {"band_gap_eV": 5.34, "gap_type": "direct", "valence_top_at": "Γ", "conduction_bottom_at": "Γ", "least_direct_gap_eV": 5.34, "band_gap_with_spin_orbit_eV": 5.2, "least_direct_gap_with_spin_orbit_eV": 5.2}, "ground_state": {"method": "r²SCAN+rVV10", "program": "dft", "energy_above_hull_meV_per_atom": 16, "band_gap_eV": 4.77, "magnetic_order": "none"}, "notes_on_the_results": {"on_the_method": {"known_error": "In our tests on ten ionic halides to which it gave 4 to 6 eV, HSE06 was 1.1 to 2.6 eV narrower than the measured band gap."}}, "run_times": {"this_property": ["HSE06 single point with band energies (26 atoms, 12 k-points, bands at 3 k-points): 33 s on 32 vCPUs (Intel Xeon).", "r²SCAN+SOC single point with band energies (26 atoms, 15 k-points, with a search for the band edges over many further k-points): 31 s on 16 vCPUs (Intel Xeon).", "HSE06+SOC single point (26 atoms, 12 k-points): 1.9 min on 32 vCPUs (Intel Xeon).", "r²SCAN single point (26 atoms, 20 k-points): 11 s on 4 vCPUs (Intel Xeon).", "r²SCAN single point (26 atoms, 54 k-points): 16 s on 16 vCPUs (Intel Xeon).", "r²SCAN single point with band energies, 2 runs (26 atoms, 20 k-points): 11 s (bands at 13 k-points) and 28 s (bands at 43 k-points) on 16 vCPUs (Intel Xeon).", "Together these used 1.7 vCPU-hours."]}}